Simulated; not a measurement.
{"property": "core-level binding energies and their shifts (XPS)", "surface": "hydroxylated monoclinic ZrO₂(-111), with 4.5 bridging OH per nm²", "species": "SiMe3Cl (chlorotrimethylsilane), adsorbed whole. Its Cl is bonded to 1 Zr of the surface.", "structure_from": "r²SCAN+rVV10 in our DFT code relaxed it, after a search with a learned potential. It's the lowest structure found in which the adsorbate stays whole, but the search also met a lower product of a reaction. In that functional it lies at -0.68 eV from the clean slab and the free adsorbate.", "series": ["Core levels after adsorption of trimethylsilyl compounds, Me3SiX, on hydroxylated monoclinic ZrO₂(-111), with 4.5 bridging OH per nm², changing the group X", "Core levels after adsorption of the methylchlorosilanes on hydroxylated monoclinic ZrO₂(-111), with 4.5 bridging OH per nm², changing the number of Cl", "Core levels after adsorption of SiMe3Cl on hydroxylated crystalline oxides, changing the oxide", "Core levels after adsorption of SiMe3Cl on monoclinic ZrO₂(-111), changing how the surface is ended"], "slab": "The slab was cut from the bulk crystal, with 3 trilayers, of which the lowest is held. Water was split on it, at places that were sought with the learned potential PET-MAD and ranked in r²SCAN+rVV10. Its back has the same ending, which is held too. Here its cell has 21 H, 78 O, 36 Zr, Si, 3 C and Cl in all, on 1.33 nm², which makes 0.75 of the added species per nm². Every OH bridges two Zr, whereas half of those on the like face of HfO₂ are terminal, so the two differ in their sites as well as their cation.", "definition": "A binding energy is the energy that takes one electron out of that atom's core shell, with the other electrons relaxed and the nuclei held, as in the main line of an X-ray photoelectron spectrum (XPS). It counts from the clean face's vacuum level, with the substrate's own lines held where they are on the clean face, as spectra are aligned in practice. A measured spectrum counts from the sample's Fermi level, and so lies several eV lower, so it's the distances between the lines here, the substrate's included, that compare with one. A shift is this line less the other, so that a positive one is a higher binding energy. Its initial-state part is the change in the depth of the shell's Kohn–Sham level without a hole, and its final-state part is the rest, which is negative where the hole is better screened. Satellites, multiplets and vibrations are left out.", "method": "Plane-wave PAW DFT in VASP 6.6.1, in r²SCAN, HSE06 and PBEsol, all on that one structure, with a cutoff of 450 eV, real-space projectors, Gaussian smearing of 0.05 eV, the Γ point, and the Coulomb kernel cut off across the vacuum. The PAW files are H, O, Zr_sv, Si_GW, C and Cl_GW. Each energy is the difference of two self-consistent total energies, with and without the hole (ΔSCF). The hole is spherical and has no spin, and the rest of the core is frozen. The runs have no spin. The electron leaves the slab. Our own classical correction turns the thin slab, with a hole in every cell, into a thick solid with one hole. It treats the hole as a charge in a layered dielectric (after Komsa and Pasquarello, Phys. Rev. Lett. 110, 095505, 2013), whose permittivity is the slab's own answer to a field in r²SCAN. With a hole the bands' fillings are held, with few or no empty bands, so VASP's warnings of too few bands and of their order are expected. The energy is minimised until a step gains under 3 meV, or for at most 16 steps (twice, if those still gain over 30), in PBEsol from the ground state's orbitals, and then in each other functional from the last one's. That aims at the state which grows out of the ground state, though where the hole pulls an empty level down, electrons can drift into it. Charges are Bader's, from critic2, and count the hole's own. They're only a rough guide to a shift, since a hole makes its atom's basin swell, and the border between two atoms of one element moves easily. So a species' gain of Bader electrons overstates what the hole draws from the slab, most of all where its atom is bonded to the surface. A bond here is a distance within about 0.4 Å of the sum of two covalent radii.", "scale": "The calculation gives only differences, so each functional is made to match one measured line of each element, which no shift depends on: Si 2p3/2 at 107.1 eV in SiH4 gas (our estimate from the 107.3 eV that Ozaki et al., 2016 give for Si 2p, which we take for the doublet's centre); Cl 2p3/2 at 207.39 eV in HCl gas (as given by Beach, 1985); C 1s at 290.84 eV in CH4 gas (as given by Wang and Chong, 2025); Zr 3d5/2 at 178.8 eV from the Fermi level in zirconium (as given by the X-Ray Data Booklet), with HSE06 made to match r²SCAN on ZrCl4 gas instead; O 1s at 539.9 eV in H2O gas (as given by Ozaki et al., 2016). ", "known_errors": "Our lab check was on OH, water and small molecules on oxides, half of them on TiO₂. r²SCAN missed 14 measured shifts between two lines of one element in one sample by 0.30 eV on average, or 11% of their mean size (HSE06 by 0.31 eV and PBEsol by 0.29 eV), and by 1.1 at most, and had the right sign in 14 of the 14 of 0.2 eV or more. It missed 4 distances between lines of unlike elements by 0.34 eV on average, or 0.16% (HSE06 by 0.26 eV and PBEsol by 0.53 eV), and by 0.5 at most. That met our own marks. It had no case like this one, with such a species on this sort of substrate, so these values' errors may be larger. A transition metal's own line in a compound is less sure: r²SCAN missed 6 measured shifts of Ti, Cr, Fe and Co between gases by 0.45 eV on average, or 18% (HSE06 by 0.30 eV). The scale of Zr is set in a metallic crystal, and carries over to other materials less well. On such scales r²SCAN's binding energies of gases were off from measurements by -0.1 to +0.1 eV for Sn, -1.2 to -0.3 eV for Ti, -1.1 to -0.3 eV for Cr, +0.3 to +0.4 eV for Fe and +0.2 to +0.9 eV for Co (at most 0.3%), and no other element was tested. A distance between such a line and another element's has that error too, and shifts between like compounds should be surer. On the molecules by which we chose the PAW files, r²SCAN's shifts differed on average from those of all-electron PySCF, whose whole core relaxes, by 0.18 eV for Si (7%; 6 molecules; 0.11 eV in the final-state part alone), 0.09 eV for Cl (3%; 7 molecules; 0.03 eV in the final-state part alone), 0.05 eV for C (1%; 10 molecules; 0.03 eV in the final-state part alone), 0.05 eV for Zr (2%; 4 molecules; 0.05 eV in the final-state part alone) and 0.03 eV for O (2%; 8 molecules; 0.05 eV in the final-state part alone). In tests on a few insulators and semiconductors, a line moved by 0.03 eV on average and 0.16 at most with the holes twice as far apart, at the same coverage (21 holes, in PBEsol); by 0.03 eV on average and 0.10 at most with a thicker slab (9 holes, in PBEsol); by 0.01 eV on average and 0.08 at most with a finer k-mesh (15 holes, in PBEsol); by 0.03 eV on average and 0.13 at most with a cutoff of 600 eV and exact projectors (9 holes, in r²SCAN). Between our thin slabs of one compound, the distance of the substrate's own lines from each other varies by up to about 0.4 eV (0.7 in SrTiO₃). No shift of a surface species from a free molecule was checked against measurements, and such a one also has the error of the face's vacuum level. The lines are for this coverage, and include the field of the species in the other cells. In three PBEsol tests outside metals, a quarter of the coverage moved a line by 0.14 to 0.37 eV, or 14 to 27% of the species' change to the vacuum level. A line also depends on its structure: bonds 0.02 Å shorter moved one molecule's Hf 4f by 0.22 eV.", "substrate": {"about": "Its own lines are of a hole on one atom near the clean slab's middle, which is only 5 Å under its outermost atoms, moved by their initial-state shifts to the mean of that element's atoms there.", "binding_energy_eV": {"Zr 3d5/2": {"r²SCAN": 186.1, "HSE06": 186.12, "PBEsol": 185.78}, "O 1s": {"r²SCAN": 534.66, "HSE06": 534.63, "PBEsol": 534.83}}, "standard_deviation_of_those_atoms'_levels_in_r²SCAN_eV": {"Zr": 0.05, "O": 0.22}, "electronic_permittivity_in_the_slab's_middle_in_r²SCAN": 4.9, "change_of_the_vacuum_level_from_the_clean_face's_in_r²SCAN_eV": -0.55}, "lines": [{"line": "Si 2p3/2", "atom": "Si1", "which_is": "Si in SiMe3Cl, bonded to 3 C and Cl", "atoms_like_it_with_itself": 1, "bond_lengths_ang": {"C": [1.85, 1.86, 1.86], "Cl": [2.1]}, "height_over_the_clean_face's_outermost_heavy_atom_ang": 2.7, "binding_energy_eV": {"r²SCAN": 106.43, "HSE06": 106.49, "PBEsol": 106.35}, "shifts": [{"from": "free SiMe3Cl's Si bonded to 3 C and Cl", "eV": {"r²SCAN": -0.48, "HSE06": -0.46, "PBEsol": -0.54}, "initial-state_part_in_r²SCAN_eV": 0.54, "final-state_part_in_r²SCAN_eV": -1.02}], "in_r²SCAN": {"bader_charge_without_and_with_the_hole_e": [2.8, 1.91], "species'_gain_of_bader_electrons_with_the_hole": 0.09, "correction_for_the_hole's_images_already_included_eV": 2.93}}, {"line": "Cl 2p3/2", "atom": "Cl2", "which_is": "Cl in SiMe3Cl, bonded to Si, and to Zr of the surface", "atoms_like_it_with_itself": 1, "bond_lengths_ang": {"Si": [2.1], "surface Zr": [3.04]}, "height_over_the_clean_face's_outermost_heavy_atom_ang": 1.3, "binding_energy_eV": {"r²SCAN": 204.79, "HSE06": 204.78, "PBEsol": 204.73}, "shifts": [{"from": "free SiMe3Cl's Cl bonded to Si", "eV": {"r²SCAN": -0.53, "HSE06": -0.52, "PBEsol": -0.59}, "initial-state_part_in_r²SCAN_eV": 0.76, "final-state_part_in_r²SCAN_eV": -1.29}], "in_r²SCAN": {"bader_charge_without_and_with_the_hole_e": [-0.78, -0.02], "species'_gain_of_bader_electrons_with_the_hole": 0.09, "correction_for_the_hole's_images_already_included_eV": 2.78}}, {"line": "C 1s", "atom": "C3", "which_is": "C in SiMe3Cl, bonded to 3 H and Si", "atoms_like_it_with_itself": 3, "bond_lengths_ang": {"H": [1.09, 1.09, 1.09], "Si": [1.86]}, "height_over_the_clean_face's_outermost_heavy_atom_ang": 4.3, "binding_energy_eV": {"r²SCAN": 289.85, "HSE06": 289.89, "PBEsol": 289.84}, "shifts": [{"from": "free SiMe3Cl's C bonded to 3 H and Si", "eV": {"r²SCAN": -0.3, "HSE06": -0.28, "PBEsol": -0.35}, "initial-state_part_in_r²SCAN_eV": 0.5, "final-state_part_in_r²SCAN_eV": -0.8}], "in_r²SCAN": {"bader_charge_without_and_with_the_hole_e": [-0.76, -1.4], "species'_gain_of_bader_electrons_with_the_hole": 0.06, "range_of_the_like_atoms'_initial-state_shifts_from_this_one_eV": [-0.19, 0.0], "correction_for_the_hole's_images_already_included_eV": 3.14}}, {"line": "Zr 3d5/2", "atom": "Zr4", "which_is": "surface Zr bonded to 6 O, and to Cl of the species", "atoms_like_it_with_itself": 1, "bond_lengths_ang": {"O": [2.0, 2.05, 2.09, 2.1, 2.22, 2.32], "species Cl": [3.04]}, "height_over_the_clean_face's_outermost_heavy_atom_ang": -1.6, "binding_energy_eV": {"r²SCAN": 185.91, "HSE06": 185.93, "PBEsol": 185.61}, "shifts": [{"from": "the substrate's own line", "eV": {"r²SCAN": -0.19, "HSE06": -0.2, "PBEsol": -0.17}, "initial-state_part_in_r²SCAN_eV": -0.27, "final-state_part_in_r²SCAN_eV": 0.08}], "in_r²SCAN": {"bader_charge_without_and_with_the_hole_e": [2.63, 2.68], "correction_for_the_hole's_images_already_included_eV": 2.3}}], "agreement_of_the_functionals": {"shifts_whose_sign_they_agree_on": 4, "shifts_whose_sign_they_disagree_on": 0, "their_mean_span": "0.06 eV, or 17% of the shifts' mean size"}, "clean_face's_top_atoms'_binding_energies_in_r²SCAN_eV": ["Zr bonded to 7 O, 1.2 Å deep: 186.55", "Zr bonded to 6 O, 1.7 Å deep: 185.88", "Zr bonded to 7 O, 2.0 Å deep: 186.24"], "structure": {"about": "In Å, with z along the outward normal. The atoms with lines are numbered, and the rest of the species and the slab's nearest atoms follow.", "cell_ang": [[11.97, 0.0, 0.0], [-4.981, 11.115, 0.0], [0.0, 0.0, 26.0]], "atoms": ["Si1 0.00 0.00 0.00", "Cl2 1.28 -0.90 -1.40", "C3 0.25 -0.96 1.57", "Zr4 0.44 -0.91 -4.32", "C -1.72 -0.21 -0.68", "H -2.47 0.09 0.05", "H -1.83 0.43 -1.56", "H -1.89 -1.25 -0.95", "C 0.50 1.78 0.16", "H -0.06 2.26 0.96", "H 1.57 1.87 0.38", "H 0.28 2.30 -0.77", "H 1.29 -0.90 1.91", "H -0.38 -0.56 2.37", "H 0.00 -2.01 1.43", "O 0.38 -1.29 -6.29", "O 0.02 1.06 -3.96", "H -3.27 -0.98 -2.48", "O 2.43 -0.30 -4.51", "O -0.84 -2.43 -3.63", "O 1.69 -2.71 -3.94", "O -1.71 -0.43 -5.04", "O -1.19 2.68 -2.71", "H -1.65 3.43 -2.34", "O -3.78 -1.62 -2.99", "H 4.00 -0.32 -2.32", "H -2.29 -4.00 -2.33", "Zr -2.05 1.61 -4.43", "O 2.55 2.10 -2.99", "O -3.96 1.02 -3.87", "H 3.06 2.74 -2.49", "Zr 0.82 3.07 -3.98", "Zr 3.60 -2.10 -4.44", "Zr -1.37 -0.32 -7.15", "Zr -2.63 -2.40 -4.72", "Zr 0.15 -4.34 -3.97", "O 4.48 -1.05 -2.73"]}, "run_times": ["the ground state of a slab in VASP, in PBEsol and then r²SCAN and then HSE06, with its answer to a field (140 atoms): 3,672 s on 16 vCPUs (Intel Xeon).", "a core hole of a slab in VASP, in PBEsol and then r²SCAN and then HSE06, 4 runs (140 atoms): 1,666 to 3,011 s each on 16 vCPUs (AMD EPYC)."]}